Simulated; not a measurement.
{"material": "LaZn₄ on AlGaAs₂(110)", "family": "metallic compounds on III–V and II–VI semiconductors", "design": {"semiconductor": "AlGaAs2", "face": "(110)", "contact": "LaZn4"}, "name": "LaZn₄ on AlGaAs₂(110)", "semiconductor": "AlGaAs2", "semiconductor_face": "(110)", "contact": "LaZn4", "contact_structure": "relaxed from COD 2018489", "contact_space_group": "Cmcm", "spin": "none, so any magnetic order is left out", "terminating_element": null, "segregated_element": null, "method": "Periodic cells of alternating semiconductor and contact, each with two interfaces and its own orientation of the contact, which takes the strain. The learned potential PET-MAD chose each cell's endings and arrangement. Our DFT code then relaxed all but the semiconductor's middle in r²SCAN (PAW, 480 eV). A barrier joins r²SCAN's Fermi level to the bulk's HSE06 band edges through the electrostatic potential in that middle, with spin–orbit coupling in the valence edge. It and the interface energy are means of the cell's two interfaces. The interface energy is against the bulk semiconductor and the strained contact, whose strain energy is the learned potential's, at the chemical potentials given, which are in the middle of any range that is left free, and against the pure element for any added atoms. That with no reservoir has each cell at the potentials that favour it least, of those that the two crystals allow with the difference between the two mixed elements held as given. A relaxation has settled once its forces are under 0.12 eV/Å and the next step promises under 0.03 eV, or once they are under 0.35 eV/Å and two steps have gained under 0.03 eV.", "check_against_measurements": {"summary": "This method failed its comparison with measurements on such contacts. Against 47 published barriers of cleanly laid contacts on III–V crystals, nearly all pure metals and two on an antimony-covered face, it was 0.30 eV off (root mean square), and 0.19 eV too low on average. The difference between two contacts on one crystal was 0.22 eV off, which is worse than the 0.17 eV of predicting none, though the difference between two semiconductors under one metal did beat that. These compounds, the ordered alloys and interface energies are unchecked. So these values are this method's, and aren't known to be a real contact's.", "properties": {}}, "notes": ["arsenic's chemical potential is against its layers as r²SCAN relaxed them, which lie much further apart than in grey arsenic", "every interface is clean and at 0 K; the search lets the outer 3 to 4 Å of each crystal mix, which for a reactive metal can take up most or all of the contact, as that may be only 11 Å thick", "the search is short and can miss the lowest arrangement, and the barriers have no image lowering or band bending", "the k-mesh is shifted to leave out the zone's centre, so states at a band's very edge aren't sampled; a negative barrier means that the Fermi level lies in the band, and its size is rough", "VASP supplied the band edges' small steps from the k-mesh to the true extrema, and the spin–orbit shift", "the two mixed elements' chemical potentials differ as the energies of formation of AlAs and GaAs do, or as nearly as the contact allows", "AlGaAs₂ is an ordered crystal, which stands for the alloy with equal parts", "a parent compound's calculated gap is 0.2 to 0.4 eV too narrow, so this crystal's is probably narrower than the real alloy's"], "caution": "Some of these results are doubtful; see the notes after them.", "electron_barrier_eV": 0.87, "hole_barrier_eV": 0.87, "hse06_band_gap_eV": 1.74, "interface_energy_J_per_m2": -0.23, "interface_energy_with_no_reservoir_J_per_m2": 0.71, "values_are": "means over the cells", "cells_without_a_result": 0, "barrier_standard_error_eV": 0.14, "barrier_standard_error_is": "from these cells' scatter", "chemical_potentials_against_the_elements_eV": {"Al": -0.79, "Ga": -0.45, "As": -0.45, "La": -0.94, "Zn": -0.23}, "cells": [{"contact_face": "(010)", "contact_strains_percent": [-4.1, -6.0], "area_angstrom2": 68.3, "formula": "Al18As42Ga18La16Zn33", "electron_barrier_eV": 1.01, "hole_barrier_eV": 0.73, "interface_energy_J_per_m2": -0.44, "rough_electron_barriers_at_the_semiconductors_upper_and_lower_faces_from_the_field_in_its_middle_eV": [0.87, 1.14], "depth_of_the_deepest_atom_whose_bonding_differs_from_the_bulks_angstrom": 4.0, "k_mesh": [6, 2, 1], "largest_force_eV_per_angstrom": 0.088, "relaxation_settled": true, "thickest_mixed_layer_angstrom": 2.8, "contact_atoms": 49, "contact_atoms_over_3.6_angstrom_from_the_semiconductors": 29, "structure_from_the_learned_potential": {"lattice_angstrom": [[0.0, 5.667, 0.0], [-12.044, 0.0, 0.0], [2.707, 2.836, 41.29]], "species": ["Zn", "Zn", "Zn", "Zn", "La", "La", "La", "La", "As", "As", "Ga", "Zn", "As", "As", "La", "La", "As", "As", "Ga", "Ga", "Al", "Al", "Al", "As", "As", "As", "Ga", "As", "Ga", "As", "Ga", "As", "Al", "Al", "Al", "As", "As", "As", "Ga", "As", "Ga", "As", "Ga", "As", "Al", "Al", "Al", "As", "As", "As", "Ga", "As", "Ga", "As", "Ga", "As", "Al", "Al", "Al", "As", "As", "As", "Ga", "As", "Ga", "As", "Ga", "As", "As", "As", "As", "Al", "Al", "Al", "Ga", "Ga", "Ga", "As", "As", "As", "Al", "As", "As", "Al", "La", "La", "Al", "As", "As", "As", "As", "La", "La", "La", "La", "Zn", "Zn", "Zn", "Zn", "Zn", "Zn", "Zn", "Zn", "Zn", "Zn", "Zn", "Zn", "Zn", "Zn", "Zn", "Zn", "La", "La", "La", "La", "Zn", "Zn", "Zn", "Zn", "Zn", "Zn", "Zn", "Zn", "Zn", "Zn", "Zn", "Zn"], "cartesian_positions_angstrom": [[-8.685, 2.5, -15.524], [-2.634, 2.54, -15.419], [-11.725, 5.419, -16.164], [-5.649, 5.377, -16.171], [-2.674, 5.378, -14.502], [-8.798, 5.316, -14.391], [-5.689, 2.618, -14.537], [-11.623, 2.645, -14.484], [-11.841, 5.537, -13.664], [-5.71, 5.509, -13.604], [-8.456, 2.309, -12.957], [-2.536, 2.561, -12.822], [-4.145, 4.334, -11.99], [-9.934, 3.733, -11.749], [-7.037, 4.408, -10.941], [-0.728, 4.568, -10.931], [-2.017, 1.663, -10.371], [-6.252, 1.602, -10.091], [-4.084, 0.319, -10.002], [-8.788, 1.007, -9.519], [-1.973, 2.839, -8.07], [-9.998, 2.803, -8.032], [-6.048, 2.876, -7.98], [-4.007, 4.331, -8.1], [0.053, 4.251, -8.085], [-8.082, 4.337, -8.062], [-8.029, 0.0, -6.022], [-10.037, 1.422, -6.022], [-4.015, 0.0, -6.022], [-6.022, 1.422, -6.022], [0.0, 0.0, -6.022], [-2.007, 1.422, -6.022], [-10.037, 2.833, -4.015], [-6.022, 2.833, -4.015], [-2.007, 2.833, -4.015], [-8.029, 4.245, -4.015], [-4.015, 4.245, -4.015], [0.0, 4.245, -4.015], [-8.029, 0.0, -2.007], [-10.037, 1.422, -2.007], [-4.015, 0.0, -2.007], [-6.022, 1.422, -2.007], [0.0, 0.0, -2.007], [-2.007, 1.422, -2.007], [-10.037, 2.833, 0.0], [-6.022, 2.833, 0.0], [-2.007, 2.833, 0.0], [-8.029, 4.245, 0.0], [-4.015, 4.245, 0.0], [0.0, 4.245, 0.0], [-8.029, 0.0, 2.007], [-10.037, 1.422, 2.007], [-4.015, 0.0, 2.007], [-6.022, 1.422, 2.007], [0.0, 0.0, 2.007], [-2.007, 1.422, 2.007], [-10.037, 2.833, 4.015], [-6.022, 2.833, 4.015], [-2.007, 2.833, 4.015], [-8.029, 4.245, 4.015], [-4.015, 4.245, 4.015], [0.0, 4.245, 4.015], [-8.029, 0.0, 6.022], [-10.037, 1.422, 6.022], [-4.015, 0.0, 6.022], [-6.022, 1.422, 6.022], [0.0, 0.0, 6.022], [-2.007, 1.422, 6.022], [-3.979, 4.149, 7.907], [-0.024, 4.185, 8.008], [-8.027, 4.31, 8.067], [-6.039, 2.872, 7.968], [-10.013, 2.842, 8.081], [-2.019, 2.686, 8.146], [-4.135, 5.365, 9.941], [-0.072, 5.598, 9.964], [-8.023, 5.825, 10.041], [-5.945, 1.544, 10.001], [-10.04, 1.532, 10.208], [-2.152, 1.296, 10.284], [-5.547, 3.576, 11.513], [-11.774, 4.215, 11.991], [-7.65, 4.762, 12.179], [-9.475, 3.16, 12.194], [-4.426, 0.752, 12.679], [-0.222, 1.364, 12.833], [-1.686, 4.378, 13.553], [-9.433, 2.363, 14.55], [-2.746, 2.457, 14.719], [-5.843, 5.409, 15.165], [-12.042, 5.319, 15.381], [-8.911, 5.284, 15.534], [-5.925, 2.58, 16.124], [-11.98, 2.537, 16.423], [-2.933, 5.408, 16.192], [-8.922, 2.502, 17.096], [-5.929, 5.413, 17.638], [-12.035, 5.376, 17.891], [-2.976, 2.572, 17.271], [-7.636, 3.953, 18.678], [-10.204, 3.923, 18.75], [-7.644, 1.129, 18.718], [-4.313, 1.191, 18.835], [-4.331, 3.931, 18.833], [-10.21, 1.136, 18.766], [-1.694, 1.203, 18.907], [-1.695, 3.898, 18.912], [-2.997, 5.385, 20.41], [-8.938, 5.356, 20.35], [-6.03, 2.546, 20.035], [-11.929, 2.548, 20.011], [-2.96, 2.551, 21.687], [-8.976, 2.534, 21.61], [-5.977, 5.378, 21.312], [-11.976, 5.386, 21.268], [-2.972, 5.384, 22.934], [-8.972, 5.37, 22.858], [-5.983, 2.536, 22.569], [-11.973, 2.547, 22.584], [-1.234, 4.048, 24.132], [-7.288, 4.016, 24.105], [-1.224, 1.053, 24.136], [-7.307, 1.082, 24.13], [-4.678, 3.996, 24.134], [-10.696, 4.076, 24.11], [-4.693, 1.078, 24.14], [-10.674, 1.045, 24.127]]}, "structure_relaxed_in_r2scan": {"lattice_angstrom": [[0.0, 5.667, 0.0], [-12.044, 0.0, 0.0], [2.7, 2.865, 41.135]], "species": ["Zn", "Zn", "Zn", "Zn", "La", "La", "La", "La", "As", "As", "Ga", "Zn", "As", "As", "La", "La", "As", "As", "Ga", "Ga", "Al", "Al", "Al", "As", "As", "As", "Ga", "As", "Ga", "As", "Ga", "As", "Al", "Al", "Al", "As", "As", "As", "Ga", "As", "Ga", "As", "Ga", "As", "Al", "Al", "Al", "As", "As", "As", "Ga", "As", "Ga", "As", "Ga", "As", "Al", "Al", "Al", "As", "As", "As", "Ga", "As", "Ga", "As", "Ga", "As", "As", "As", "As", "Al", "Al", "Al", "Ga", "Ga", "Ga", "As", "As", "As", "Al", "As", "As", "Al", "La", "La", "Al", "As", "As", "As", "As", "La", "La", "La", "La", "Zn", "Zn", "Zn", "Zn", "Zn", "Zn", "Zn", "Zn", "Zn", "Zn", "Zn", "Zn", "Zn", "Zn", "Zn", "Zn", "La", "La", "La", "La", "Zn", "Zn", "Zn", "Zn", "Zn", "Zn", "Zn", "Zn", "Zn", "Zn", "Zn", "Zn"], "cartesian_positions_angstrom": [[-8.702, 2.478, -15.386], [-2.637, 2.555, -15.319], [-11.722, 5.399, -16.062], [-5.653, 5.379, -16.048], [-2.708, 5.398, -14.348], [-8.803, 5.271, -14.188], [-5.698, 2.596, -14.48], [-11.65, 2.618, -14.416], [-11.865, 5.513, -13.617], [-5.709, 5.479, -13.551], [-8.584, 2.282, -12.825], [-2.67, 2.572, -12.707], [-4.232, 4.346, -11.886], [-9.98, 3.778, -11.57], [-7.157, 4.677, -10.794], [-0.732, 4.638, -10.829], [-2.008, 1.714, -10.351], [-6.198, 1.751, -10.114], [-4.113, 0.434, -9.964], [-9.252, 1.531, -10.374], [-1.969, 2.889, -8.038], [-9.963, 2.762, -8.083], [-6.053, 2.893, -7.96], [-3.999, 4.359, -8.091], [0.087, 4.256, -8.051], [-8.055, 4.3, -8.014], [-8.029, 0.0, -6.022], [-10.037, 1.422, -6.022], [-4.015, 0.0, -6.022], [-6.022, 1.422, -6.022], [0.0, 0.0, -6.022], [-2.007, 1.422, -6.022], [-10.037, 2.833, -4.015], [-6.022, 2.833, -4.015], [-2.007, 2.833, -4.015], [-8.029, 4.245, -4.015], [-4.015, 4.245, -4.015], [0.0, 4.245, -4.015], [-8.029, 0.0, -2.007], [-10.037, 1.422, -2.007], [-4.015, 0.0, -2.007], [-6.022, 1.422, -2.007], [0.0, 0.0, -2.007], [-2.007, 1.422, -2.007], [-10.037, 2.833, 0.0], [-6.022, 2.833, 0.0], [-2.007, 2.833, 0.0], [-8.029, 4.245, 0.0], [-4.015, 4.245, 0.0], [0.0, 4.245, 0.0], [-8.029, 0.0, 2.007], [-10.037, 1.422, 2.007], [-4.015, 0.0, 2.007], [-6.022, 1.422, 2.007], [0.0, 0.0, 2.007], [-2.007, 1.422, 2.007], [-10.037, 2.833, 4.015], [-6.022, 2.833, 4.015], [-2.007, 2.833, 4.015], [-8.029, 4.245, 4.015], [-4.015, 4.245, 4.015], [0.0, 4.245, 4.015], [-8.029, 0.0, 6.022], [-10.037, 1.422, 6.022], [-4.015, 0.0, 6.022], [-6.022, 1.422, 6.022], [0.0, 0.0, 6.022], [-2.007, 1.422, 6.022], [-3.976, 4.154, 7.899], [-0.026, 4.174, 7.998], [-8.03, 4.314, 8.068], [-6.034, 2.879, 7.972], [-10.008, 2.838, 8.091], [-2.029, 2.672, 8.166], [-4.183, 5.35, 9.948], [-0.089, 5.59, 9.948], [-8.001, 5.824, 10.062], [-5.95, 1.561, 9.986], [-10.049, 1.52, 10.219], [-2.167, 1.284, 10.29], [-5.443, 3.474, 11.581], [-11.799, 4.195, 11.985], [-7.597, 4.692, 12.163], [-9.476, 3.179, 12.181], [-4.531, 0.646, 12.714], [-0.227, 1.367, 12.828], [-1.692, 4.396, 13.528], [-9.436, 2.398, 14.559], [-2.692, 2.495, 14.743], [-5.861, 5.467, 15.283], [-12.027, 5.338, 15.383], [-8.931, 5.295, 15.467], [-5.931, 2.635, 16.121], [-11.98, 2.551, 16.431], [-2.922, 5.442, 16.141], [-8.915, 2.514, 17.092], [-5.94, 5.438, 17.729], [-12.008, 5.393, 17.88], [-2.97, 2.598, 17.263], [-7.681, 3.969, 18.673], [-10.182, 3.926, 18.748], [-7.696, 1.144, 18.723], [-4.252, 1.201, 18.829], [-4.272, 3.963, 18.822], [-10.193, 1.162, 18.775], [-1.718, 1.198, 18.878], [-1.722, 3.947, 18.886], [-2.982, 5.407, 20.415], [-8.948, 5.363, 20.337], [-6.028, 2.549, 19.956], [-11.95, 2.566, 19.936], [-2.956, 2.57, 21.75], [-8.986, 2.534, 21.684], [-5.967, 5.372, 21.219], [-11.976, 5.398, 21.18], [-2.986, 5.403, 22.974], [-8.953, 5.379, 22.92], [-5.972, 2.53, 22.534], [-11.976, 2.57, 22.56], [-1.201, 4.065, 24.12], [-7.243, 3.988, 24.099], [-1.205, 1.091, 24.11], [-7.252, 1.116, 24.133], [-4.731, 3.987, 24.127], [-10.737, 4.086, 24.079], [-4.73, 1.103, 24.152], [-10.722, 1.073, 24.114]]}}, {"contact_face": "(110)", "contact_strains_percent": [-0.1, -5.5], "area_angstrom2": 68.3, "formula": "Al16As40Ga18La14Zn42", "electron_barrier_eV": 0.72, "hole_barrier_eV": 1.01, "interface_energy_J_per_m2": -0.02, "rough_electron_barriers_at_the_semiconductors_upper_and_lower_faces_from_the_field_in_its_middle_eV": [0.65, 0.8], "k_mesh": [6, 2, 1], "largest_force_eV_per_angstrom": 0.148, "relaxation_settled": true, "thickest_mixed_layer_angstrom": 2.7, "contact_atoms": 56, "contact_atoms_over_3.6_angstrom_from_the_semiconductors": 33, "structure_from_the_learned_potential": {"lattice_angstrom": [[0.0, 5.667, 0.0], [-12.044, 0.0, 0.0], [3.744, -1.327, 40.816]], "species": ["La", "La", "Zn", "Zn", "Zn", "Zn", "Zn", "Zn", "As", "Zn", "Zn", "As", "La", "La", "As", "Al", "Zn", "As", "La", "As", "As", "As", "Ga", "Ga", "Ga", "Al", "Al", "Al", "As", "As", "As", "Ga", "As", "Ga", "As", "Ga", "As", "Al", "Al", "Al", "As", "As", "As", "Ga", "As", "Ga", "As", "Ga", "As", "Al", "Al", "Al", "As", "As", "As", "Ga", "As", "Ga", "As", "Ga", "As", "Al", "Al", "Al", "As", "As", "As", "Ga", "As", "Ga", "As", "Ga", "As", "As", "As", "As", "Al", "Al", "Al", "Ga", "Ga", "Ga", "As", "As", "As", "La", "As", "As", "Zn", "La", "La", "As", "Zn", "Zn", "Zn", "Zn", "Zn", "Zn", "Zn", "Zn", "Zn", "Zn", "Zn", "La", "La", "Zn", "Zn", "Zn", "Zn", "Zn", "La", "La", "Zn", "Zn", "Zn", "Zn", "Zn", "Zn", "Zn", "Zn", "Zn", "Zn", "Zn", "Zn", "La", "La", "Zn", "Zn", "Zn", "Zn"], "cartesian_positions_angstrom": [[-8.813, 5.812, -16.462], [-2.732, 5.817, -16.241], [-7.525, 2.983, -16.046], [-4.116, 2.959, -16.105], [-1.184, 2.999, -16.133], [-10.26, 2.988, -15.994], [-11.717, 4.968, -15.718], [-5.782, 4.724, -15.355], [-2.659, 2.32, -14.061], [-1.252, 4.441, -13.959], [-9.957, 4.341, -13.846], [-8.816, 0.954, -13.629], [-5.907, 1.976, -13.445], [0.154, 1.379, -13.099], [-5.214, 4.821, -12.832], [-7.654, 4.789, -12.284], [-9.121, 2.757, -11.96], [-11.748, 4.206, -11.994], [-2.732, 3.895, -11.364], [-1.98, 1.265, -10.218], [-6.186, 1.81, -10.19], [-9.973, 1.498, -10.026], [-7.997, 5.694, -9.998], [-11.898, 5.638, -9.946], [-4.387, 0.283, -10.023], [-2.013, 2.715, -8.1], [-6.044, 2.874, -8.016], [-10.007, 2.85, -8.002], [-4.011, 4.249, -8.123], [-8.024, 4.29, -7.997], [-0.014, 4.188, -8.003], [-8.029, 0.0, -6.022], [-10.037, 1.422, -6.022], [-4.015, 0.0, -6.022], [-6.022, 1.422, -6.022], [0.0, 0.0, -6.022], [-2.007, 1.422, -6.022], [-10.037, 2.833, -4.015], [-6.022, 2.833, -4.015], [-2.007, 2.833, -4.015], [-8.029, 4.245, -4.015], [-4.015, 4.245, -4.015], [0.0, 4.245, -4.015], [-8.029, 0.0, -2.007], [-10.037, 1.422, -2.007], [-4.015, 0.0, -2.007], [-6.022, 1.422, -2.007], [0.0, 0.0, -2.007], [-2.007, 1.422, -2.007], [-10.037, 2.833, 0.0], [-6.022, 2.833, 0.0], [-2.007, 2.833, 0.0], [-8.029, 4.245, 0.0], [-4.015, 4.245, 0.0], [0.0, 4.245, 0.0], [-8.029, 0.0, 2.007], [-10.037, 1.422, 2.007], [-4.015, 0.0, 2.007], [-6.022, 1.422, 2.007], [0.0, 0.0, 2.007], [-2.007, 1.422, 2.007], [-10.037, 2.833, 4.015], [-6.022, 2.833, 4.015], [-2.007, 2.833, 4.015], [-8.029, 4.245, 4.015], [-4.015, 4.245, 4.015], [0.0, 4.245, 4.015], [-8.029, 0.0, 6.022], [-10.037, 1.422, 6.022], [-4.015, 0.0, 6.022], [-6.022, 1.422, 6.022], [0.0, 0.0, 6.022], [-2.007, 1.422, 6.022], [-8.034, 4.171, 8.042], [-0.048, 4.245, 8.042], [-3.976, 4.243, 8.041], [-5.959, 2.839, 8.003], [-10.11, 2.84, 8.001], [-2.011, 2.751, 8.1], [-8.035, 0.325, 9.655], [-4.01, 5.632, 10.052], [-12.057, 5.639, 10.048], [-6.002, 1.524, 10.054], [-10.066, 1.529, 10.053], [-2.013, 1.439, 10.245], [-8.039, 3.424, 11.548], [-11.622, 4.168, 12.052], [-4.454, 4.16, 12.059], [-2.028, 2.796, 12.403], [-5.024, 1.362, 13.051], [-11.075, 1.377, 13.048], [-8.045, 0.428, 13.127], [-0.716, 4.396, 14.296], [-3.317, 4.4, 14.308], [-6.062, 4.247, 14.208], [-8.038, 2.512, 14.509], [-2.019, 1.171, 14.335], [-9.999, 4.27, 14.18], [-4.905, 0.196, 15.891], [-0.5, 2.42, 16.091], [-6.185, 2.37, 16.207], [-9.911, 2.381, 16.182], [-3.537, 2.424, 16.101], [-8.045, 5.244, 16.355], [-2.006, 5.227, 16.944], [-11.156, 4.108, 17.604], [-4.92, 4.104, 17.603], [-11.17, 0.192, 15.876], [-8.067, 2.386, 17.988], [-1.999, 2.404, 18.27], [-11.078, 1.303, 19.152], [-4.994, 1.288, 19.128], [-9.389, 4.092, 19.37], [-3.325, 4.112, 19.595], [-0.68, 4.117, 19.624], [-6.724, 4.086, 19.328], [-8.054, 0.539, 19.554], [-1.999, 0.595, 19.924], [-11.014, 3.691, 21.331], [-5.074, 3.674, 21.243], [-0.579, 5.548, 21.89], [-6.661, 5.561, 21.549], [-9.449, 5.574, 21.625], [-3.43, 5.55, 21.824], [-8.052, 2.7, 21.978], [-2.006, 2.681, 22.295], [-10.973, 1.627, 22.623], [-5.138, 1.6, 22.589], [-7.99, 5.596, 23.716], [-2.058, 5.478, 24.076]]}, "structure_relaxed_in_r2scan": {"lattice_angstrom": [[0.0, 5.667, 0.0], [-12.044, 0.0, 0.0], [3.854, -1.146, 40.957]], "species": ["La", "La", "Zn", "Zn", "Zn", "Zn", "Zn", "Zn", "As", "Zn", "Zn", "As", "La", "La", "As", "Al", "Zn", "As", "La", "As", "As", "As", "Ga", "Ga", "Ga", "Al", "Al", "Al", "As", "As", "As", "Ga", "As", "Ga", "As", "Ga", "As", "Al", "Al", "Al", "As", "As", "As", "Ga", "As", "Ga", "As", "Ga", "As", "Al", "Al", "Al", "As", "As", "As", "Ga", "As", "Ga", "As", "Ga", "As", "Al", "Al", "Al", "As", "As", "As", "Ga", "As", "Ga", "As", "Ga", "As", "As", "As", "As", "Al", "Al", "Al", "Ga", "Ga", "Ga", "As", "As", "As", "La", "As", "As", "Zn", "La", "La", "As", "Zn", "Zn", "Zn", "Zn", "Zn", "Zn", "Zn", "Zn", "Zn", "Zn", "Zn", "La", "La", "Zn", "Zn", "Zn", "Zn", "Zn", "La", "La", "Zn", "Zn", "Zn", "Zn", "Zn", "Zn", "Zn", "Zn", "Zn", "Zn", "Zn", "Zn", "La", "La", "Zn", "Zn", "Zn", "Zn"], "cartesian_positions_angstrom": [[-8.907, 5.773, -16.56], [-2.822, 5.762, -16.298], [-7.748, 2.942, -15.789], [-4.174, 2.911, -16.038], [-1.199, 2.918, -16.112], [-10.412, 2.937, -15.98], [-11.81, 4.938, -15.727], [-5.891, 4.662, -15.339], [-2.699, 2.317, -14.073], [-1.34, 4.462, -13.985], [-9.96, 4.411, -13.885], [-8.867, 1.098, -13.688], [-5.863, 1.93, -13.36], [0.04, 1.386, -13.095], [-5.307, 4.767, -12.889], [-7.735, 4.84, -12.407], [-9.272, 2.869, -11.931], [-11.734, 4.226, -12.009], [-2.752, 3.916, -11.384], [-1.952, 1.287, -10.182], [-6.171, 1.835, -10.191], [-9.949, 1.498, -10.012], [-7.962, 5.71, -10.057], [-11.884, 5.648, -9.933], [-4.387, 0.261, -10.052], [-2.012, 2.728, -8.093], [-6.022, 2.885, -8.017], [-9.986, 2.863, -8.003], [-3.992, 4.261, -8.091], [-8.008, 4.309, -8.018], [-0.003, 4.196, -7.994], [-8.029, 0.0, -6.022], [-10.037, 1.422, -6.022], [-4.015, 0.0, -6.022], [-6.022, 1.422, -6.022], [0.0, 0.0, -6.022], [-2.007, 1.422, -6.022], [-10.037, 2.833, -4.015], [-6.022, 2.833, -4.015], [-2.007, 2.833, -4.015], [-8.029, 4.245, -4.015], [-4.015, 4.245, -4.015], [0.0, 4.245, -4.015], [-8.029, 0.0, -2.007], [-10.037, 1.422, -2.007], [-4.015, 0.0, -2.007], [-6.022, 1.422, -2.007], [0.0, 0.0, -2.007], [-2.007, 1.422, -2.007], [-10.037, 2.833, 0.0], [-6.022, 2.833, 0.0], [-2.007, 2.833, 0.0], [-8.029, 4.245, 0.0], [-4.015, 4.245, 0.0], [0.0, 4.245, 0.0], [-8.029, 0.0, 2.007], [-10.037, 1.422, 2.007], [-4.015, 0.0, 2.007], [-6.022, 1.422, 2.007], [0.0, 0.0, 2.007], [-2.007, 1.422, 2.007], [-10.037, 2.833, 4.015], [-6.022, 2.833, 4.015], [-2.007, 2.833, 4.015], [-8.029, 4.245, 4.015], [-4.015, 4.245, 4.015], [0.0, 4.245, 4.015], [-8.029, 0.0, 6.022], [-10.037, 1.422, 6.022], [-4.015, 0.0, 6.022], [-6.022, 1.422, 6.022], [0.0, 0.0, 6.022], [-2.007, 1.422, 6.022], [-8.032, 4.217, 8.001], [-0.03, 4.242, 8.03], [-3.99, 4.241, 8.028], [-5.994, 2.848, 8.007], [-10.07, 2.847, 8.007], [-2.01, 2.765, 8.098], [-8.032, 0.216, 9.86], [-4.047, 5.646, 10.03], [-12.023, 5.652, 10.028], [-6.017, 1.547, 10.051], [-10.051, 1.547, 10.052], [-2.014, 1.407, 10.186], [-8.038, 3.462, 11.592], [-11.724, 4.131, 12.056], [-4.363, 4.122, 12.05], [-2.028, 2.74, 12.318], [-5.046, 1.322, 13.035], [-11.048, 1.338, 13.032], [-8.052, 0.412, 13.181], [-0.705, 4.353, 14.343], [-3.352, 4.339, 14.351], [-6.039, 4.22, 14.283], [-8.038, 2.49, 14.526], [-2.027, 1.253, 14.375], [-10.046, 4.234, 14.272], [-4.904, 0.212, 15.906], [-0.474, 2.387, 16.136], [-6.208, 2.341, 16.239], [-9.89, 2.357, 16.216], [-3.569, 2.37, 16.151], [-8.051, 5.28, 16.378], [-2.018, 5.177, 16.976], [-11.156, 4.112, 17.591], [-4.918, 4.092, 17.587], [-11.193, 0.225, 15.906], [-8.057, 2.406, 18.076], [-1.994, 2.391, 18.31], [-11.073, 1.317, 19.169], [-4.974, 1.286, 19.12], [-9.435, 4.147, 19.408], [-3.327, 4.105, 19.672], [-0.676, 4.125, 19.69], [-6.658, 4.127, 19.38], [-8.041, 0.539, 19.644], [-1.995, 0.622, 19.98], [-11.03, 3.697, 21.41], [-5.053, 3.665, 21.334], [-0.592, 5.57, 21.909], [-6.6, 5.611, 21.594], [-9.476, 5.61, 21.688], [-3.43, 5.574, 21.847], [-8.047, 2.732, 22.054], [-2.062, 2.652, 22.619], [-10.972, 1.691, 22.788], [-5.135, 1.668, 22.781], [-7.965, 5.666, 23.726], [-2.014, 5.55, 24.128]]}}], "notes_on_the_results": {"notes": ["in cells 1 and 2 the two interfaces together are rich in the semiconductor's anions, as the search could choose among a face's endings and add atoms; a real contact with fewer to draw on could have another barrier", "in all of its cells the two crystals have mixed, so the interface isn't abrupt: the barrier there is that of the mixed layer found, and not of the contact's own crystal and face, and the interface energy includes the heat of that reaction, as far as this thin cell and short search let it go", "the search could add or remove atoms at the chemical potentials given, as if from a reservoir, and the interface energy includes what that gained; had the two crystals been their only source, with pure elements left over or the alloy's proportions shifted, the same cells would give 0.71 J/m², or less if those elements reacted in turn"]}, "run_times": ["structure search with the learned potential PET-MAD, 7 runs (120 to 170 atoms): 605 to 881 s each on 16 vCPUs (AMD EPYC, Intel Xeon).", "r²SCAN relaxation in our DFT code, 2 runs (127 to 130 atoms): 298 to 359 s each on 16 vCPUs (AMD EPYC, Intel Xeon).", "r²SCAN single point in our DFT code (127 atoms): 1,238 s on 16 vCPUs (Intel Xeon).", "r²SCAN single point in our DFT code (130 atoms): 155 s on 16 vCPUs (AMD EPYC)."]}